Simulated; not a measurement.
{"formula": "BaPtTe", "space_group": "P-6m2", "property": "band gap", "method": {"name": "HSE06, without phonons or spin–orbit coupling, but for the values that name the coupling", "program": "dft", "known_error": "In our tests HSE06 closed several narrow gaps, of up to 0.3 eV, and an optical one of 0.75 eV. A zero can also be false where the real crystal has a lower symmetry."}, "notes": ["The calculation keeps the crystal's symmetry, so it could miss a gap that needs orbitals or charges to order, or atoms to pair."], "structure": {"cell": {"a": 4.645, "c": 4.599}, "sites": [["Ba", "1a", 0, 0, 0], ["Pt", "1d", "1/3", "2/3", 0.5], ["Te", "1f", "2/3", "1/3", 0.5]], "relaxed_in": "r²SCAN+rVV10", "starting_structure": "a calculated one from the Alexandria database"}, "values": {"band_gap_eV": 0.0, "band_gap_with_spin_orbit_eV": 0.0}, "ground_state": {"method": "r²SCAN+rVV10", "program": "dft", "energy_above_hull_meV_per_atom": 123, "band_gap_eV": 0.0, "band_gap_with_spin_orbit_eV": 0.0, "magnetic_order": "none"}, "notes_on_the_results": {"notes": ["When HSE06 is made self-consistent with spin–orbit coupling, any gap is still under 0.05 eV."]}, "run_times": {"this_property": ["HSE06 single point with band energies (3 atoms, 6×6×6 k-mesh, bands at 2 k-points): 16 s on 16 vCPUs (AMD EPYC).", "HSE06 single point (3 atoms, 6×6×6 k-mesh): 10 s on 16 vCPUs (AMD EPYC).", "HSE06+SOC single point (3 atoms, 6×6×6 k-mesh): 48 s on 16 vCPUs (AMD EPYC).", "Together these used 20 vCPU-minutes."]}}